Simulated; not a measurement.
{"formula": "MoMnGa", "space_group": "I4mm", "property": "altermagnetism and spin splitting", "method": {"name": "r²SCAN", "program": "dft", "known_error": "Its classing of a given order agreed with a second analysis for all 137 antiferromagnets in our tests, so it is as sure as the calculated order and structure."}, "notes": ["The remaining notes are on the crystal's structure and ground state.", "r²SCAN can give a metal moments that are too large, or that the real one lacks, and can choose the wrong order.", "r²SCAN's large moments on Mn made several metals' volumes over 5% too large in our tests."], "caution": "The crystal's structure or ground state is in some doubt; see the notes after the results.", "values": {"is_altermagnet": false, "largest_spin_moment_within_a_sphere_μB": 3.09}, "structure": {"cell": {"a": 3.183, "c": 8.502}, "sites": [["Mo", "2a", 0, 0, 0], ["Mn", "2a", 0, 0, 0.3377], ["Ga", "2a", 0, 0, 0.6745]], "relaxed_in": "r²SCAN", "starting_structure": "a calculated one from the Alexandria database"}, "ground_state": {"method": "r²SCAN", "program": "dft", "energy_above_hull_meV_per_atom": 144, "magnetic_order": "antiferromagnetic"}, "notes_on_the_results": {"notes": ["In the calculated order, spins are parallel out to 4.50 Å, and opposed in half of the Mn–Mn pairs at 4.81 Å and in none at 6.37 Å. The real crystal's pattern can be another.", "It isn't an altermagnet, since a translation takes one spin's atoms to the other's, which makes the two spins' bands the same at every k-point. None of the orders that were searched is one.", "The remaining notes are on the crystal's structure and ground state.", "In its magnetic order, a distortion shifts atoms by up to 0.02 Å, which is averaged out in the structure that is given."]}}